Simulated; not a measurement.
{"formula": "BaIn2Sb4", "space_group": "Pnma", "property": "relaxed structure and formation energy", "method": {"name": "r²SCAN+rVV10", "program": "dft", "known_error": "On compounds with a large volume per atom in our tests, it missed measured formation enthalpies by 0.06 eV per atom and volumes by 1.7% on average. Its competing phases and elements may have used any of our builds. Put on one zero, their energies agreed within 0.13 meV per atom in nine of ten, but about one magnetic run in fifty ended in another state."}, "notes": ["A learned potential took the relaxation's first steps, and DFT finished it. No distortion of lower symmetry was looked for, except any that an order of spins or orbitals brings, so the crystal may be unstable against one.", "The values with spin–orbit coupling rest on a further run, with no atom moved. All the others leave it out.", "The hull is built from a list of measured and predicted phases of these elements, in the same method. Most of those were relaxed by a learned potential and then loosely by DFT, which in a few left the potential's cell as it was.", "A label such as In1 counts that element's sites, in the structure's order.", "The formation energy is relative to bcc Ba, fcc In and rhombohedral Sb.", "Our list of phases has no other structure of this formula, so none was compared.", "The relaxed crystal is itself among the listed phases, one from the Materials Project."], "caution": "Some of these results are doubtful; see the notes after them.", "values": {"formation_energy_eV_per_atom": -0.5, "energy_above_hull_meV_per_atom": 1, "cohesive_energy_eV_per_atom": 3.17, "band_gap_eV": 0.4, "gap_is_direct": false, "least_direct_gap_eV": 0.49, "density_g_per_cm3": 6.22, "volume_Å3_per_atom": 32.56, "magnetic_order": "none", "formation_energy_with_spin_orbit_eV_per_atom": -0.502, "band_gap_with_spin_orbit_eV": 0.35, "least_direct_gap_with_spin_orbit_eV": 0.4, "dimensions_of_bonding": 3, "is_polar": false, "nearest_neighbours_Å": {"In–Sb": 2.79, "Ba–Sb": 3.55}, "neighbours": {"Ba": "9 Sb at 3.55 to 3.81 Å", "In1": "4 Sb (1 at 2.79 and 3 at 2.84 Å) [tetrahedron, angles 105 to 112°]", "In2": "4 Sb (2 at 2.87, 1 at 2.88 and 1 at 2.92 Å) [tetrahedron, angles 104 to 123°]", "Sb1": "1 In at 2.92 Å, 4 Sb (2 at 2.96 and 2 at 3.35 Å) and 2 Ba at 3.77 Å", "Sb2": "1 In at 2.84 Å, 2 Sb at 2.96 Å and 3 Ba (2 at 3.55 and 1 at 3.65 Å)", "Sb3": "3 In (1 at 2.79 and 2 at 2.87 Å), 2 Sb at 3.35 Å and 1 Ba at 3.55 Å", "Sb4": "3 In (2 at 2.84 and 1 at 2.88 Å) and 3 Ba (2 at 3.56 and 1 at 3.81 Å)"}, "lowest_mixture_of_other_formulas": [{"formula": "InSb", "space_group": "F-43m", "share_of_atoms": 0.571, "formation_energy_eV_per_atom": -0.201, "structure_is_from": "the Materials Project"}, {"formula": "BaSb2", "space_group": "P2_1/m", "share_of_atoms": 0.429, "formation_energy_eV_per_atom": -0.903, "structure_is_from": "the Materials Project"}], "energy_above_that_mixture_meV_per_atom": 1}, "measured": ["Measured: band gap 0.1 eV (approximate).", "Measured: density 6.327 g/cm³ (orthorhombic, calculated from lattice parameters)."], "structure": {"cell": {"a": 10.237, "b": 4.537, "c": 19.633}, "sites": [["Ba", "4c", 0.2503, 0.25, 0.0452], ["In", "4c", 0.351, 0.25, 0.3638], ["In", "4c", 0.3762, 0.25, 0.7297], ["Sb", "4c", 0.0224, 0.25, 0.6425], ["Sb", "4c", 0.1037, 0.25, 0.4288], ["Sb", "4c", 0.2951, 0.25, 0.2245], ["Sb", "4c", 0.4988, 0.25, 0.5977]], "relaxed_in": "r²SCAN+rVV10", "before_relaxation": {"source": "a calculated one from the Materials Project", "space_group": "Pnma", "cell": {"a": 10.441, "b": 4.587, "c": 19.872}, "sites": [["Ba", "4c", 0.2475, 0.25, 0.0449], ["In", "4c", 0.3505, 0.25, 0.3642], ["In", "4c", 0.3772, 0.25, 0.7298], ["Sb", "4c", 0.0221, 0.25, 0.6423], ["Sb", "4c", 0.102, 0.25, 0.4293], ["Sb", "4c", 0.2943, 0.25, 0.225], ["Sb", "4c", 0.4993, 0.25, 0.5981]]}}, "notes_on_the_results": {"notes": ["With a gap as narrow as this crystal's, r²SCAN+rVV10 can put the wrong valley lowest, as it does in Ge.", "No moments survive from a start with parallel spins.", "The band gap is indirect, from Γ to the zone-boundary point k = (0, 0, 0.5). At their nearest, the two edges' k-points lie 0.16 Å⁻¹ apart. The least direct gap lies at Γ. Here k is in the reciprocal axes of the conventional cell.", "In r²SCAN+rVV10, a gap as narrow as this crystal's is often half the real one, or less."]}, "run_times": {"relaxation_and_ground_state": ["The learned potential PET-MAD, first guess at the structure, which DFT may not use (28 atoms): 12 s on 4 vCPUs (Intel Xeon).", "r²SCAN+rVV10 single point, 3 runs (28 atoms): from 27 s (16 k-points) to 53 s (42 k-points) on 4 vCPUs (Intel Xeon 6975P-C), summing to 1.9 min.", "r²SCAN+rVV10 relaxation (28 atoms, 20 k-points, 7 steps): 64 s on 4 vCPUs (AMD EPYC 9R45).", "r²SCAN+rVV10 single point with band energies (28 atoms, 36 k-points, bands at 38 k-points): 4 s on one H100 GPU.", "r²SCAN+rVV10 single point with band energies, 2 runs (28 atoms, 36 k-points): 44 s (bands at 8 k-points) and 2.3 min (bands at 7 k-points) on 4 vCPUs (AMD EPYC).", "r²SCAN+rVV10+SOC single point with band energies (28 atoms, 16 k-points, bands at 13 k-points): 64 s on 16 vCPUs (Intel Xeon).", "Together these used 42 vCPU-minutes and 4 s of an H100."]}}